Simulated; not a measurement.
{"formula": "Ca3Gd4O9", "space_group": "R3", "property": "lattice thermal conductivity", "of": {"temperature_K": 600}, "method": {"name": "the phonons' Boltzmann equation with three-phonon, four-phonon and isotope scattering but none by spins, and wave-like tunnelling between branches, on forces from r²SCAN", "program": "The DFT code, phono3py 4.13 and FourPhonon 1.3, with our own scripts for the force constants", "known_error": "In our tests near 300 K, some in PBEsol, crystals that were too anharmonic for this method or had imaginary modes came out at 0.3 to 4 times the measured value."}, "notes": ["The crystal is taken as perfectly ordered, and any mixing of its elements on one kind of site, as in a solid solution, would usually lower the conductivity, and greatly if their masses differ widely.", "The forces are those of the antiferromagnetic state that was calculated, at 0 K. Heat that the spins carry is left out, and so is their scattering of phonons. That scattering would lower the lattice's part, above all where the spins are disordered. In our test at 300 K, MnF₂, MnO and MnTe, and NiO and Fe₂O₃ with a U, came out at 0.7 to 1.4 times their measured conductivities, but Cr₂O₃ at 3.4 times.", "An element's sites are numbered in the order in which the structure lists them.", "Wavevectors q are in the reciprocal axes of the conventional cell.", "The remaining notes are on the crystal's structure and ground state.", "The gap in r²SCAN is typically 20 to 30% too narrow, by our tests.", "r²SCAN can choose the wrong magnetic order, or give one to a crystal that really has none."], "caution": "Some of these results are doubtful; see the notes after them.", "structure": {"cell": {"a": 5.839, "c": 25.449}, "sites": [["Ca", "3a", 0, 0, 0], ["Ca", "3a", 0, 0, 0.1812], ["Ca", "3a", 0, 0, 0.5652], ["Gd", "3a", 0, 0, 0.3083], ["Gd", "3a", 0, 0, 0.4352], ["Gd", "3a", 0, 0, 0.7425], ["Gd", "3a", 0, 0, 0.8732], ["O", "9b", 0.023, 0.6506, 0.0372], ["O", "9b", 0.0411, 0.3372, 0.9236], ["O", "9b", 0.0436, 0.7079, 0.485]], "relaxed_in": "r²SCAN", "starting_structure": "a guess, made by putting other elements into a known structure and scaling its cell"}, "values": {"conductivity_W_per_m_K": null}, "ground_state": {"method": "r²SCAN", "program": "dft", "energy_above_hull_meV_per_atom": 143, "magnetic_order": "antiferromagnetic", "kind_of_order_is_decided_in_this_method": false}, "notes_on_the_results": {"notes": ["The conductivity isn't settled, since at 600 K the calculated widths of its phonons are on average 28.5% of their frequencies, counting none as over 100%, and we trust this perturbation theory only up to 8%. Without four-phonon scattering, whose calculated rates are unsure once they are so high, the mean width would be 13.6%. The fitted force constants give no imaginary phonon.", "The solution itself came to 0.87 W/(m K), as a mean over directions. That and the figures below may be far off, and count as no values. In our tests, crystals that were too anharmonic mostly came out at 0.4 to 0.9 times their measured conductivities, but CuI at 4 times. The force constants were fitted to the forces in 48 randomly displaced supercells, with Born charges found by perturbation theory with PBEsol, on the crystal as relaxed in that.", "By direction, the solution came to 0.90 W/(m K) in the plane of a and b, and 0.81 along c.", "The heat capacity is 2.53 MJ/(m³ K). In displacements as large as classical thermal motion's, the cubic forces are 22% of the harmonic ones. The strongest bonds set that figure, which says little of a loosely held atom. Over all the modes, most of which carry little heat, the phonons' widths are on average 28.5% of their frequencies, and would be 13.6% without four-phonon scattering. Four-phonon collisions make 40% of the scattering of those that carry the heat.", "Half of the heat is carried by phonons below 89 cm⁻¹, and nine tenths below 453, in a spectrum that reaches 642. Half is carried by free paths of over 0.36 nm, in modes that hold 2.5% of the heat capacity. Half is carried by phonons that are faster than 2.0 km/s, and half by those that live longer than 0.20 ps. These medians follow whichever modes still carry the heat, so more scattering can raise them.", "By frequency, in steps of 100 cm⁻¹ from zero, the shares of the heat are 52, 9, 18, 7, 7 and 5%, with 2% above 600. By branch, counted from the lowest at each wavevector, the first 6 carry 13, 24, 8, 3, 1 and 1%, and the other 42 together 49%.", "These are the 8 modes with the largest shares of the heat on this mesh of 441 wavevectors, each with its number of equivalent wavevectors, its frequency, speed and lifetime, and their joint share: branch 2 at q = (0, 1/7, 1/3), ×6, 31 cm⁻¹, 3.4 km/s, 2.0 ps, 6.1%; branch 2 at q = (1/7, 0, 0), ×6, 26 cm⁻¹, 2.7 km/s, 2.0 ps, 4.6%; branch 2 at q = (1/7, 0, 1/3), ×6, 30 cm⁻¹, 3.3 km/s, 1.2 ps, 3.3%; branch 1 at q = (0, 1/7, 1/3), ×6, 29 cm⁻¹, 2.7 km/s, 1.6 ps, 3.2%; branch 3 at q = (0, 0, 1/3), ×2, 27 cm⁻¹, 6.2 km/s, 1.9 ps, 2.9%; branch 1 at q = (1/7, 0, 0), ×6, 22 cm⁻¹, 2.4 km/s, 1.0 ps, 1.8%; branch 2 at q = (1/7, 0, 2/3), ×6, 42 cm⁻¹, 3.0 km/s, 0.97 ps, 1.7%; branch 3 at q = (1/7, 0, 0), ×6, 50 cm⁻¹, 4.7 km/s, 0.25 ps, 1.7%. The modes nearest Γ also stand for the longer waves that the mesh misses, so their shares, and those of the lowest frequencies, depend on the mesh. The four-phonon rates are sampled at random, so the lifetime and share of a mode that is scattered mostly that way can be far off.", "It would be 20% higher without four-phonon scattering, the same with one isotope of each element, and the same by relaxation times, which treat every collision as resisting the flow. Tunnelling between modes gives 82% of it, or 0.71 W/(m K), which is left out of the shares of the heat above. In grains of 100 nm, whose walls scatter every phonon, it is 0.87 W/(m K), or 100% as much. Of the heat in those grains, tunnelling aside, half is carried below 94 cm⁻¹ and nine tenths below 456, and the lowest three branches carry 44%. With the bulk crystal's tunnelling, the conductivity within such a grain is 0.90 W/(m K) along a, 0.90 along b and 0.80 along c. Tunnelling isn't calculated again for the mean values without four-phonon scattering, with one isotope of each element and in grains, but is held at 0.71 W/(m K).", "By the fitted force constants, the lowest optical mode at Γ is 64 cm⁻¹, with 45% of its kinetic energy on O (21% on O2 and 20% on O3), 40% on Gd (22% on Gd3 and 16% on Gd4) and 15% on Ca; and the lowest mode of the waves that double the cell, at q = (0, 0, 3/2), is 32 cm⁻¹, moving the atoms mostly perpendicular to c, with 55% of its kinetic energy on Gd (34% on Gd4 and 13% on Gd1), 31% on O (17% on O3 and 13% on O2) and 13% on Ca. Under 40 cm⁻¹ the fit can be off by tens of cm⁻¹, and can hide a weak instability.", "At 600 K its phonons are strongly damped. Heat then also shifts their frequencies, which is left out, and can change the value by a third or more.", "A separate calculation of its harmonic spectrum, by frozen waves, found no imaginary mode at its own wavevectors.", "The remaining notes are on the crystal's structure and ground state.", "The crystal's relaxation moved far from the starting structure.", "The magnetic order is undecided, since the lowest states are too close to rank with confidence.", "The gap depends on the order: in r²SCAN and on the same k-points, another state, with a net moment of 14.0 μB per formula unit, has a gap that is 0.17 eV narrower."]}, "run_times": {"this_property": ["Drawing of randomly displaced supercells: 3 s on 4 vCPUs (AMD EPYC).", "r²SCAN single point, 52 runs (spin-polarised): from 33 s (96 atoms, 3 k-points) to 2.8 min (160 atoms, 3 k-points) on 16 vCPUs (AMD EPYC), summing to 76 min.", "PBEsol single point (32 atoms, 25 k-points, spin-polarised): 25 s on 4 vCPUs (AMD EPYC).", "PBEsol single point (32 atoms, 98 k-points, spin-polarised): 25 s on 16 vCPUs (AMD EPYC).", "PBEsol relaxation (32 atoms, 25 k-points, spin-polarised, 7 steps): 20 s on 16 vCPUs (AMD EPYC).", "PBEsol single point with band energies, 2 runs (32 atoms, 98 k-points, spin-polarised): 54 s (bands at 25 k-points) and 56 s (bands at 27 k-points) on 16 vCPUs (AMD EPYC).", "PBEsol DFPT permittivity and Born charges with their ground state (32 atoms, 49 k-points, 64-point k-mesh for the field's response in a reduced basis, spin-polarised): 13 min on 16 vCPUs (AMD EPYC).", "phono3py and FourPhonon, phonon Boltzmann transport with three-phonon scattering and randomly sampled four-phonon processes, after a fit of force constants to given forces (16 atoms, 441 three-phonon q-points): 6.7 min on 16 vCPUs (AMD EPYC).", "Together these used 26 vCPU-hours."]}}